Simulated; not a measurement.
{"formula": "Ce2MnTiS5", "space_group": "Cmc2_1", "property": "a calculation that gave no result", "of": {"calculation": "relaxation and ground state"}, "method": {"name": "r²SCAN", "program": "dft"}, "structure": {"cell": {"a": 3.792, "b": 16.295, "c": 11.414}, "sites": [["Ce", "4a", 0, 0.1186, 0], ["Ce", "4a", 0, 0.1293, 0.3797], ["Mn", "4a", 0, 0.4314, 0.2412], ["Ti", "4a", 0, 0.1907, 0.6835], ["S", "4a", 0, 0.0451, 0.6336], ["S", "4a", 0, 0.2933, 0.0324], ["S", "4a", 0, 0.3049, 0.3318], ["S", "4a", 0, 0.3498, 0.6875], ["S", "4a", 0, 0.4992, 0.9152]], "relaxed_in": null, "starting_structure": "a calculated one from the Alexandria database"}, "notes_on_the_results": {"notes": ["The electrons settled in another state when the bands were calculated."]}, "run_times": {"relaxation_and_ground_state": ["The learned potential PET-OMat, first guess at the structure, which DFT may not use (18 atoms): 8 s on 4 vCPUs (AMD EPYC).", "r²SCAN single point (18 atoms, 24 k-points, spin-polarised): 5.9 min on 4 vCPUs (Intel Xeon).", "r²SCAN single point, 40 runs (spin-polarised): from 1.9 min (18 atoms, 144 k-points, light settings) to 27 min (18 atoms, 270 k-points) on 16 vCPUs, summing to 5.7 h.", "r²SCAN relaxation, 3 runs (18 atoms, 120 k-points, spin-polarised): from 7.9 min to 20 min (both of those: 5 steps) on 16 vCPUs (Intel Xeon), summing to 41 min.", "r²SCAN relaxation, 2 runs (18 atoms, spin-polarised): 20 min (120 k-points, 7 steps) and 35 min (270 k-points, 5 steps) on 32 vCPUs (Intel Xeon).", "r²SCAN single point, with its SCF unconverged, 2 runs (18 atoms, spin-polarised): 3.7 min (120 k-points, light settings) and 14 min (270 k-points) on 16 vCPUs.", "r²SCAN relaxation, with its SCF unconverged, 3 runs (18 atoms, spin-polarised): from 5.1 min (120 k-points) to 9.6 min (270 k-points) on 16 vCPUs (Intel Xeon), summing to 23 min.", "r²SCAN single point with band energies, 4 runs (18 atoms, 270 k-points, bands at 132 k-points, spin-polarised): 8.2 to 18 min each on 16 vCPUs (Intel Xeon), summing to 54 min.", "r²SCAN single point with band energies (18 atoms, 270 k-points, bands at 132 k-points, spin-polarised): 12 min on 32 vCPUs (Intel Xeon).", "r²SCAN single point with band energies, with its SCF unconverged (18 atoms, 270 k-points, bands at 132 k-points, spin-polarised): 16 min on 16 vCPUs (Intel Xeon).", "Together these used 168 vCPU-hours."]}}